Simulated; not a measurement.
{"formula": "K2VF5·H2O", "space_group": "C2/c", "property": "magnetic ground state among collinear orders", "method": {"name": "r²SCAN+U (U = 1 eV on V)", "program": "dft", "known_error": "On oxides and halides with a U in our tests, it told rightly whether a magnet has a net moment or is an antiferromagnet in 158 of 184, missed measured ordered moments by 0.3 μB on average, and gave an order to 10 of 11 that really have none. Its competing phases and elements may have used one too. Put on one zero, their energies agreed within 0.13 meV per atom in nine of ten, but about one magnetic run in fifty ended in another state."}, "notes": ["The moments are spins alone, and a site's is that within a sphere whose radius is about 0.4 of its atom's shortest bond.", "In our tests on five chlorides and bromides, the gap in r²SCAN with a U was up to 1.5 eV too narrow. We have tested no fluoride, whose gap may be several eV too narrow."], "caution": "Some of these results are doubtful; see the notes after them.", "structure": {"cell": {"a": 9.617, "b": 7.991, "c": 7.845, "beta": 98.14}, "sites": [["K", "8f", 0.1994, 0.0047, 0.0367], ["V", "4e", 0, 0.2977, 0.25], ["O", "4e", 0, 0.5587, 0.25], ["H", "8f", 0.0297, 0.3729, 0.6574], ["F", "4e", 0, 0.0501, 0.25], ["F", "8f", 0.0807, 0.2958, 0.4893], ["F", "8f", 0.1846, 0.3036, 0.1865]], "relaxed_in": "r²SCAN+U (U = 1 eV on V)", "starting_structure": "a measured one from the Crystallography Open Database"}, "values": {"magnetic_order": "ferromagnetic", "kind_of_order_is_decided_in_this_method": false, "net_moment_μB_per_formula_unit": 2.0, "magnetisation_T": 0.16, "site_moments_μB": {"V": 1.52}, "list_of_orders": [{"order": "parallel spins", "energy_meV_per_magnetic_atom": 0}, {"order": "spins opposed in none of the V–V pairs at 5.08 Å and all at 5.81 Å", "energy_meV_per_magnetic_atom": 0.0}, {"order": "spins opposed in none of the V–V pairs at 5.08 Å and half at 5.81 Å", "energy_meV_per_magnetic_atom": 0.0}, {"order": "spins opposed in half of the V–V pairs at 5.08 Å and half at 5.81 Å", "energy_meV_per_magnetic_atom": 0.1}, {"order": "spins opposed in all of the V–V pairs at 5.08 Å and none at 5.81 Å", "energy_meV_per_magnetic_atom": 0.2}]}, "ground_state": {"method": "r²SCAN+U", "program": "dft", "energy_above_hull_meV_per_atom": 0}, "notes_on_the_results": {"notes": ["By their coarse meshes of k-points, the list's energies can be several meV off.", "The lowest orders that were compared lie within 1 meV per magnetic atom of each other, so in this method the crystal would order only below about 10 K, if at all, unless other pairs of spins couple more strongly.", "The magnetic order is undecided, since the lowest states are too close to rank with confidence. One of them has opposed spins and no net moment, and the values are for another.", "This is the lowest state found from 11 collinear starts. The list's distances and energies, per V, are from rougher runs with fewer k-points, on the structure relaxed from parallel spins. With the full k-points, and relaxed only where that promised a gain, the best other state lies within 0.1 meV per V of it. The list leaves out further states, from +0.1 up.", "The electrons with a U may settle in several states, and this is the lowest that a search found in this cell."]}}